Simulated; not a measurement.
{"formula": "Fe3PdAs8", "space_group": "P2/m", "property": "Bader charges", "method": {"name": "r²SCAN, with Bader's analysis of the density", "program": "our DFT code", "known_error": "In our tests on over 100 crystals, our DFT code's and VASP's mean charges of an element differed by 0.01 e in the median, and by about 0.3 e at most, in perchlorates, where our DFT code's match a calculation with all the electrons."}, "notes": ["Sites are numbered by element in the order of the structure's list, and are given only where an element's atoms differ by 0.05 e or more.", "A Bader charge is not an oxidation state: in a salt it's usually smaller, and in an alloy it also counts how the atoms share the space.", "Our own script averages the atoms' charges, and gives any maximum of the density on a bond between two like atoms of a non-metal or metalloid to those atoms.", "Electrons between the atoms, as in an electride, count as an atom's unless the density has a maximum there.", "The remaining notes are on the crystal's structure and ground state.", "r²SCAN puts the magnetic metals Cr, Fe and Co too low in energy beside many of their compounds, so one that has been made can seem unstable, most of all where that element is among its competing phases.", "r²SCAN can give a metal moments that are too large, or that the real one lacks, and can choose the wrong order."], "values": {"mean_charges_e": {"Fe": 0.35, "Pd": -0.1, "As": -0.12}, "charges_of_unlike_sites_e": {"Fe1": 0.41, "Fe2": 0.33, "As1": -0.11, "As2": -0.18, "As3": -0.19, "As4": 0.0}, "mean_basin_volumes_Å3": {"Fe": 10.9, "Pd": 16.0, "As": 18.1}}, "structure": {"cell": {"a": 5.251, "b": 3.048, "c": 12.075, "beta": 90.11}, "sites": [["Fe", "1a", 0, 0, 0], ["Fe", "2n", 0.497, 0.5, 0.7522], ["Pd", "1c", 0, 0, 0.5], ["As", "2m", 0.1827, 0, 0.6935], ["As", "2m", 0.1905, 0, 0.1802], ["As", "2n", 0.3181, 0.5, 0.9329], ["As", "2n", 0.3396, 0.5, 0.4258]], "relaxed_in": "r²SCAN", "starting_structure": "a calculated one, made by putting other elements into a structure from the Materials Project or the Crystallography Open Database and relaxing it with the learned potential PET-OMat"}, "ground_state": {"method": "r²SCAN", "program": "our DFT code", "energy_above_hull_meV_per_atom": 8, "magnetic_order": "ferrimagnetic", "kind_of_order_is_decided_in_this_method": false}, "run_times": {"this_property": ["Our DFT code, r²SCAN single point with Bader charges (12 atoms, 448 k-points, spin-polarised): 1.9 min on 16 vCPUs (AMD EPYC)."]}}